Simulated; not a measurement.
{"formula": "C26H24Cl2CoN4O8", "space_group": "P-1", "property": "relaxed structure and formation energy", "method": {"name": "r²SCAN+rVV10", "program": "dft", "known_error": "On molecular and organic crystals with hydrogen in our tests, none with a Hubbard U, it put 14 formation energies 0.1 eV per atom below their measured enthalpies, and made volumes 5% too small, on average. Its competing phases and elements may have used any of our builds. Put on one zero, their energies agreed within 0.13 meV per atom in nine of ten, but about one magnetic run in fifty ended in another state."}, "notes": ["The hull is built from a list of measured and predicted phases of these elements, in the same method. Most of those were relaxed by a learned potential and then loosely by DFT, which in a few left the potential's cell as it was.", "In our tests the cohesive energies of 22 transition metals missed by 0.4 eV per atom on average, and a compound carries its elements' errors in proportion.", "The formation energy leaves out zero-point energy, which matters with so much hydrogen, and in our tests those of compounds rich in N–H bonds lay 0.06 to 0.19 eV per atom below their measured enthalpies.", "The cohesive energy is relative to free atoms, and not to free molecules.", "An organic compound can lie far above the hull and still keep, since its bonds change only over high barriers.", "The groups are judged by their atoms' distances, and leave out bonds to metals.", "A label such as N1 counts that element's sites, in the structure's order.", "Our list of phases has no other structure of this formula, so none was compared.", "Without a U, the gap in r²SCAN+rVV10 of a compound with moments on an open d shell can be several times too narrow.", "r²SCAN+rVV10 can choose the wrong magnetic order, or give one to a crystal that really has none."], "caution": "Some of these results are doubtful; see the notes after them.", "values": {"formation_energy_eV_per_atom": -0.328, "energy_above_hull_meV_per_atom": 211, "cohesive_energy_eV_per_atom": 5.04, "band_gap_eV": 1.74, "gap_is_direct": true, "least_direct_gap_eV": 1.74, "density_g_per_cm3": 1.63, "volume_Å3_per_atom": 10.22, "magnetic_order": "ferromagnetic", "kind_of_order_is_decided_in_this_method": false, "net_moment_μB_per_formula_unit": 3.0, "covalent_groups_of_non_metals_per_formula_unit": {"C6H6N2O": 2, "C7H4ClO2": 2, "H2O": 2}, "dimensions_of_bonding": 0, "is_polar": false, "nearest_neighbours_Å": {"H–O": 0.97, "N–H": 1.02, "H–C": 1.08, "C–O": 1.25, "N–C": 1.33, "C–C": 1.39, "C–Cl": 1.74, "Co–O": 2.07}, "neighbours": {"N1": "2 C at 1.34 Å (119° apart) and 1 Co at 2.09 Å", "N2": "2 H at 1.02 Å (116° apart) and 1 C at 1.33 Å", "H1, H2, H3, H5, H6, H7, H10 and H12": "1 C at 1.08 Å", "H4": "1 O at 1.00 Å, facing 1 O at 1.62 Å (O–H···O 166°)", "H8 and H11": "1 N at 1.02 Å, facing 1 O at 1.86 to 1.90 Å (N–H···O 151 to 164°)", "H9": "1 O at 0.97 Å, facing 1 O at 1.89 Å (O–H···O 162°)", "Co": "4 O (2 at 2.07 and 2 at 2.12 Å) and 2 N at 2.09 Å [CoO₄N₂ octahedron]", "C1, C3, C6, C9, C11 and C13": "1 H at 1.08 Å and 2 C at 1.39 to 1.40 Å (C–C–C 119 to 121°)", "C2": "2 O at 1.26 and 1.27 Å (124° apart) and 1 C at 1.49 Å", "C4 and C5": "1 H at 1.08 Å, 1 N at 1.34 Å and 1 C at 1.39 Å (N–C–C 122 to 123°)", "C7 and C8": "3 C at 1.39 to 1.49 Å", "C10": "1 O at 1.25 Å, 1 N at 1.33 Å (O–C–N 122°) and 1 C at 1.49 Å", "C12": "2 C at 1.39 Å (122° apart) and 1 Cl at 1.74 Å", "O1": "1 C at 1.26 Å and 1 Co at 2.07 Å (C–O–Co 125°)", "O2 and O4": "1 C at 1.25 to 1.27 Å", "O3": "2 H at 0.97 and 1.00 Å (106° apart) and 1 Co at 2.12 Å", "Cl": "1 C at 1.74 Å"}, "lowest_mixture_of_other_formulas": [{"formula": "C", "share_of_atoms": 0.385}, {"formula": "(NH4)2CO3·H2O", "space_group": "Pnma", "share_of_atoms": 0.262, "formation_energy_eV_per_atom": -0.855, "structure_is_from": "OQMD"}, {"formula": "NH4Cl", "space_group": "P-43m", "share_of_atoms": 0.185, "formation_energy_eV_per_atom": -0.706, "structure_is_from": "the Materials Project"}, {"formula": "H2O", "space_group": "R-3", "share_of_atoms": 0.139, "formation_energy_eV_per_atom": -1.067, "structure_is_from": "the Materials Project"}, {"formula": "Co3O4", "space_group": "Fd-3m", "share_of_atoms": 0.027, "formation_energy_eV_per_atom": -1.409, "structure_is_from": "the Materials Project"}, {"formula": "Co", "share_of_atoms": 0.004}], "energy_above_that_mixture_meV_per_atom": 211}, "structure": {"cell": {"a": 7.601, "b": 9.771, "c": 9.684, "alpha": 77.49, "beta": 85.01, "gamma": 71.04}, "sites": [["N", "2i", 0.0059, 0.783, 0.0859], ["N", "2i", 0.3407, 0.5604, 0.8535], ["H", "2i", 0.0108, 0.6087, 0.7462], ["H", "2i", 0.0442, 0.8159, 0.4886], ["H", "2i", 0.1492, 0.2657, 0.6509], ["H", "2i", 0.2331, 0.8946, 0.8318], ["H", "2i", 0.2509, 0.1755, 0.9981], ["H", "2i", 0.2595, 0.4673, 0.29], ["H", "2i", 0.2604, 0.7235, 0.1789], ["H", "2i", 0.2433, 0.6431, 0.7922], ["H", "2i", 0.3677, 0.8439, 0.9615], ["H", "2i", 0.4155, 0.0639, 0.2246], ["H", "2i", 0.4388, 0.5906, 0.8945], ["H", "2i", 0.3944, 0.8478, 0.6391], ["Co", "1a", 0, 0, 0], ["C", "2i", 0.0081, 0.4985, 0.7942], ["C", "2i", 0.0493, 0.0877, 0.2668], ["C", "2i", 0.0984, 0.1764, 0.4792], ["C", "2i", 0.1401, 0.2576, 0.9343], ["C", "2i", 0.1458, 0.6849, 0.165], ["C", "2i", 0.1439, 0.5434, 0.2267], ["C", "2i", 0.1536, 0.3971, 0.8767], ["C", "2i", 0.1725, 0.1211, 0.3578], ["C", "2i", 0.2048, 0.2234, 0.5566], ["C", "2i", 0.3209, 0.4298, 0.9121], ["C", "2i", 0.3562, 0.1102, 0.3165], ["C", "2i", 0.3846, 0.2175, 0.5096], ["C", "2i", 0.4629, 0.1599, 0.3913], ["O", "2i", 0.1229, 0.0024, 0.1817], ["O", "2i", 0.1235, 0.8476, 0.7229], ["O", "2i", 0.271, 0.9281, 0.9119], ["O", "2i", 0.4358, 0.336, 0.9969], ["Cl", "2i", 0.4851, 0.7153, 0.399]], "relaxed_in": "r²SCAN+rVV10", "before_relaxation": {"source": "a measured one from the Crystallography Open Database", "space_group": "P-1", "cell": {"a": 7.594, "b": 9.933, "c": 10.07, "alpha": 78.9, "beta": 86.84, "gamma": 71.55}, "sites": [["N", "2i", 0.0034, 0.7859, 0.0932], ["N", "2i", 0.3289, 0.5587, 0.8606], ["H", "2i", 0.0069, 0.5805, 0.755], ["H", "2i", 0.0214, 0.8175, 0.507], ["H", "2i", 0.1582, 0.2535, 0.6251], ["H", "2i", 0.233, 0.905, 0.847], ["H", "2i", 0.2369, 0.1937, 0.9827], ["H", "2i", 0.2418, 0.4943, 0.2838], ["H", "2i", 0.2421, 0.7228, 0.1885], ["H", "2i", 0.247, 0.635, 0.808], ["H", "2i", 0.365, 0.841, 0.962], ["H", "2i", 0.4039, 0.0803, 0.2393], ["H", "2i", 0.419, 0.585, 0.89], ["H", "2i", 0.4209, 0.8389, 0.6332], ["Co", "1a", 0, 0, 0], ["C", "2i", 0.0049, 0.488, 0.7933], ["C", "2i", 0.0477, 0.0947, 0.2576], ["C", "2i", 0.0995, 0.1782, 0.4672], ["C", "2i", 0.1394, 0.2579, 0.9284], ["C", "2i", 0.1421, 0.6932, 0.1721], ["C", "2i", 0.1427, 0.5564, 0.2297], ["C", "2i", 0.1499, 0.3941, 0.8739], ["C", "2i", 0.1703, 0.128, 0.3502], ["C", "2i", 0.2054, 0.2217, 0.5455], ["C", "2i", 0.3163, 0.4294, 0.9119], ["C", "2i", 0.3526, 0.1185, 0.3151], ["C", "2i", 0.3828, 0.2177, 0.5045], ["C", "2i", 0.458, 0.1653, 0.3917], ["O", "2i", 0.1221, 0.0178, 0.1724], ["O", "2i", 0.124, 0.8476, 0.7307], ["O", "2i", 0.273, 0.9261, 0.9209], ["O", "2i", 0.4335, 0.34, 0.9903], ["Cl", "2i", 0.4866, 0.7194, 0.4003]]}}, "measured": ["Measured at 294 K: a = 7.594 Å, b = 9.933 Å, c = 10.070 Å, α = 78.90°, β = 86.84° and γ = 71.55° (Acta Crystallographica E, 2007; COD 2213141). The relaxed volume is 6.1% smaller. In the measured cell, the relaxed fractional coordinates put every atom but H within 0.17 Å of its measured place, and every H within 0.31 Å. A measured place of H is often rough, above all where it was found with X-rays, which hardly see H and put it too near the atom that it is bonded to."], "notes_on_the_results": {"notes": ["DFT reaches this structure both by itself and after a learned potential has taken the relaxation's first steps. No distortion of lower symmetry was looked for, except any that an order of spins or orbitals brings, so the crystal may be unstable against one.", "Its volume ends 6% smaller than in the measured structure from which it began. The calculation leaves out thermal and zero-point expansion.", "The strongest bonds, judged by their lengths, form separate CoC₂₆O₈N₄H₂₄Cl₂ groups, and the shortest contact between those is H–O at 1.86 Å. Between atoms other than H it is N–O at 2.83 Å.", "The formation energy is relative to N₂ molecules, H₂ molecules, ferromagnetic fcc Co (lower in r²SCAN+rVV10 than its usual form), graphite, O₂ molecules and Cl₂ molecules.", "The magnetic order is undecided, since the lowest states are too close to rank with confidence. The spins lie 7.6 Å or more apart and hardly couple, so they would be paramagnetic at all but the lowest temperatures.", "With one of its ions in another spin state, the crystal lies about as low, and the real one may be in that state.", "The band gap is direct, at Γ. Both edges of the gap belong to the minority spin. The valence bands are as high at the zone-boundary point k = (0.5, 0, 0.5), to within 0.01 eV. Here k is in the reciprocal axes of the conventional cell."]}, "run_times": {"relaxation_and_ground_state": ["The learned potential PET-OMat, first guess at the structure, which DFT may not use (65 atoms): 22 s on 4 vCPUs (Intel Xeon).", "r²SCAN+rVV10 single point, 19 runs: from 9 s (65 atoms, 18 k-points, light settings) to 1.9 min (65 atoms, 60 k-points, spin-polarised) on 16 vCPUs, summing to 9.8 min.", "r²SCAN+rVV10 relaxation, 7 runs (spin-polarised): from 27 s (65 atoms, 18 k-points, 2 steps) to 2.0 min (65 atoms, 18 k-points, 13 steps) on 16 vCPUs, summing to 8.8 min.", "r²SCAN+rVV10 single point with band energies, 2 runs (65 atoms, 60 k-points, spin-polarised): 83 s (bands at 30 k-points) and 1.7 min (bands at 80 k-points) on 16 vCPUs (AMD EPYC).", "Together these used 5.8 vCPU-hours."]}}